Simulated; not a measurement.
{"formula": "Bi2CoTiO6", "space_group": "P2_1/c", "property": "altermagnetism and spin splitting", "method": {"name": "r²SCAN+U (U = 2.3 eV on Co and 1.4 eV on Ti)", "program": "dft", "known_error": "Its classing of a given order agreed with a second analysis for all 137 antiferromagnets in our tests, so it is as sure as the calculated order and structure."}, "notes": ["The values leave out spin–orbit coupling.", "The remaining notes are on the crystal's structure and ground state.", "In our tests on oxides, the gap in r²SCAN with a U missed measured ones by 0.5 eV on average, and was about as often too wide as too narrow.", "With spin–orbit coupling a gap in r²SCAN+U is usually too narrow, so it needn't be nearer the real one than the gap without.", "r²SCAN+U can choose the wrong magnetic order, or give one to a crystal that really has none."], "caution": "The crystal's structure or ground state is in some doubt; see the notes after the results.", "values": {"is_altermagnet": false, "largest_spin_moment_within_a_sphere_μB": 2.62, "best_other_order_less_best_altermagnet_meV_per_magnetic_atom": -2.9}, "structure": {"cell": {"a": 5.443, "b": 5.721, "c": 9.48, "beta": 124.49}, "sites": [["Bi", "4e", 0.239, 0.0501, 0.7483], ["Co", "2a", 0, 0, 0], ["Ti", "2d", 0.5, 0, 0.5], ["O", "4e", 0.1549, 0.1849, 0.4547], ["O", "4e", 0.269, 0.7087, 0.4484], ["O", "4e", 0.3598, 0.033, 0.2571]], "relaxed_in": "r²SCAN+U (U = 2.3 eV on Co and 1.4 eV on Ti)", "starting_structure": "a calculated one from the Open Quantum Materials Database"}, "ground_state": {"method": "r²SCAN+U", "program": "dft", "energy_above_hull_meV_per_atom": 35, "magnetic_order": "antiferromagnetic"}, "notes_on_the_results": {"notes": ["In the calculated order, spins are opposed in all of the Co–Co pairs at 5.44 Å and in all at 5.54 Å. The real crystal's pattern can be another.", "It isn't an altermagnet, since a translation takes one spin's atoms to the other's, which makes the two spins' bands the same at every k-point. Of the orders that were searched, the best altermagnet lies 2.9 meV per Co higher. That compares the best order of each sort on the structure and k-points of the search's rougher runs, and so leaves out what each gains by relaxing.", "The remaining notes are on the crystal's structure and ground state.", "The ground state's band edges weren't searched for again with spin–orbit coupling, so its gap with that may be too wide."]}}